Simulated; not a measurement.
{"formula": "DyNiC2", "space_group": "Amm2", "property": "plasma frequency and Fermi velocity", "method": {"name": "r²SCAN", "program": "Our DFT code and BoltzTraP2 26.3.1", "known_error": "In our tests on 28 metals, its plasma frequencies missed the measured ones by 13% in the median and were mostly too high, most of all in the magnets Fe and FeSn, at 1.7 and 2.6 times the measured."}, "notes": ["BoltzTraP2 interpolated the bands from 640 irreducible k-points. The sums over the Fermi surface are at 300 K, without spin–orbit coupling. The plasma frequency is Drude's, unscreened. All electrons are taken to have one mean free path λ, which isn't calculated. Correlations that make electrons heavier are left out.", "The remaining notes are on the crystal's structure and ground state.", "Dy is calculated as trivalent, with its 4f electrons held in the core, so their moment and levels are left out. Its PAW file is pslibrary's, regenerated with an added f projector that was set by agreement with VASP."], "values": {"plasma_frequency_eV": 3.25, "rms_fermi_velocity_1e5_m_per_s": 4.28, "resistivity_times_mean_free_path_1e-16_ohm_m2": 20.9, "lowest_plasma_frequency_eV": 1.96, "highest_plasma_frequency_eV": 4.62, "resistivity_times_mean_free_path_along_best_axis_1e-16_ohm_m2": 10.2, "resistivity_times_mean_free_path_along_worst_axis_1e-16_ohm_m2": 58.4}, "structure": {"cell": {"a": 3.591, "b": 4.477, "c": 5.975}, "sites": [["Dy", "2a", 0, 0, 0], ["Ni", "2b", 0.5, 0, 0.3904], ["C", "4e", 0.5, 0.1527, 0.6999]], "relaxed_in": "r²SCAN", "starting_structure": "a measured one from the Crystallography Open Database"}, "ground_state": {"method": "r²SCAN", "program": "our DFT code", "energy_above_hull_meV_per_atom": 0, "magnetic_order_without_4f_moments": "none"}, "notes_on_the_results": {"notes": ["The plasma frequency is 4.62 eV along a, 2.53 along b and 1.96 along c, with a root mean square of 3.25.", "The resistivity times λ is 10.2 × 10⁻¹⁶ Ω m² along a, 34.9 along b and 58.4 along c, with a harmonic mean of 20.9."]}, "run_times": {"this_property": ["Our DFT code, r²SCAN single point with band energies, 3 runs (4 atoms, 972 k-points): from 11 s (bands at 256 k-points) to 17 s (bands at 640 k-points) on 4 vCPUs (AMD EPYC), summing to 40 s.", "BoltzTraP2, band interpolation and Boltzmann transport, 2 runs (4 atoms, 2 bands): 3 s (256 irreducible k-points) and 4 s (640 irreducible k-points) on 4 vCPUs (AMD EPYC).", "Together these used 3.1 vCPU-minutes."]}}